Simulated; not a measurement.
{"formula": "Ni5Cu3", "space_group": "R-3m", "property": "magnetic moments under pressure", "method": {"name": "r²SCAN, from cells of slightly less and more volume with the shape and atoms relaxed, at 0 K", "program": "dft", "known_error": "In our tests of r²SCAN on three strongly magnetic metals, the net moment's fall with pressure was within 12% of the measured one in two of them, but three times too small in YFe₂, and in 29 crystals whose d ln m/d ln V was 1 or more, another meta-GGA found no magnetic order in half, and typically differed by a factor of two in the rest."}, "notes": ["The remaining notes are on the crystal's structure and ground state.", "r²SCAN can give a metal moments that are too large, or that the real one lacks, and can choose the wrong order."], "structure": {"cell": {"a": 4.952, "c": 12.193}, "sites": [["Ni", "3a", 0, 0, 0], ["Ni", "3b", 0, 0, 0.5], ["Ni", "9d", 0.5, 0, 0.5], ["Cu", "9e", 0.5, 0, 0]], "relaxed_in": "r²SCAN", "starting_structure": "a calculated one from the Alexandria database"}, "values": {"log_moment_slope_with_log_volume": 1.34, "hydrostatic_bulk_modulus_GPa": 199}, "ground_state": {"method": "r²SCAN", "program": "dft", "energy_above_hull_meV_per_atom": 49, "magnetic_order": "ferromagnetic"}, "notes_on_the_results": {"notes": ["With 2% less and more volume (steps of 0.02 in ln V), and the shape and atoms relaxed, in the same magnetic order, the pressure changes by +4.16 and −3.78 GPa, which is a bulk modulus of 199 GPa. Each 1% of volume changes a by 0.33% and c by 0.34%.", "The integral of the spin density's size, which is 0.43 μB per atom, changes by −2.89% when squeezed and by +2.46% when stretched, so d ln m/d ln V is 1.34. The net moment changes by −0.070 and +0.055 μB per formula unit."]}, "run_times": {"this_property": ["r²SCAN relaxation in a fixed cell, 5 runs (8 atoms, 1,024 k-points, spin-polarised, 1 step): 20 to 60 s each on 16 vCPUs (Intel Xeon), summing to 2.5 min."]}}